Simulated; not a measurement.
{"material": "amorphous SiO₂/largely crystalline HfO₂ with an oxide layer of 50% P and 50% U", "family": "dipole layers between amorphous silica and largely crystalline hafnia", "design": {"dopant": "U", "codopant": "P", "share": 50}, "added_cations_1e14_per_cm2": {"P": 3.63, "U": 3.63}, "method": "Learned potentials made this structure. NEP89 quenched the two films, and PET-MAD relaxed them, and then, with every mass set to 25 u, melted the middle of the stack at 5000 K, held it at 3200 K for 4.5 ps, cooled it to 1400 K in 9 ps and then to 100 K, and relaxed it. r²SCAN at 500 eV (PAW, Γ point, dipole correction) then relaxed it for up to 12 steps, towards 0.12 eV/Å. Atoms tagged 0 stayed where the potentials put them, and those tagged 2 moved as one body. The undoped stacks' and crystalline oxides' values were calculated beforehand in the DFT code, with the same PAW files. A threshold shift is the vacuum step of a blank, which is the same stack with a layer of HfO₂, less this stack's. In trials with P alone, no chain of bonds joined the silica to the hafnia in 3 of 16 cells. The shift of such a cell is that of two separate faces with the oxide between them, and not of a bonded gate stack.", "check_against_measurements": "This method missed its check: for six elements, differences between mean shifts were 0.32 V off, where 0.25 was allowed and predicting no change gives 0.44. That supports a large change's direction, and not its size. The other quantities are unchecked. No measured shift was compared for P. No measured shift was compared for U.", "limits": "There is no silicon channel, gate metal or fixed charge, and the layer was put at the interface by hand. The potentials have no explicit long-range electrostatics. PET-MAD's energies favour large dipoles more than r²SCAN's do, so it probably exaggerates differences between layers. The slab's free faces can set its gap. The melt's height is fixed by an assumed volume for each oxide, which the added thickness mostly repeats.", "note": "This is one small glass. Its step scatters from glass to glass by 0.6 to 1.2 V, depending on the layer, so only the mean of many is a prediction. A state's shares are as the DFT code divides it among the atoms, and another division would give other shares.", "zero_of_the_shifts": "The blank only adds HfO₂ to HfO₂, which should shift nothing, yet its vacuum step lies 0.26 ± 0.05 V from that of the stack with no layer, for an unknown cause. So the zero of these shifts is unsure by about that much, and those from the blank were mostly more negative than the measured ones.", "threshold_shift_of_all_cells_V": {"mean": -0.467, "standard_error": 0.073, "cells": 119, "mean_from_the_stack_with_no_layer": -0.19}, "r2SCAN": {"vacuum_step_hafnia_less_silica_eV": -1.816, "slab_gap_eV": 1.922, "highest_filled_state_shares": {"Si": 0.02, "O": 0.76, "Hf": 0.01, "P": 0.0, "U": 0.21}, "lowest_empty_state_shares": {"Si": 0.0, "O": 0.11, "Hf": 0.0, "P": 0.0, "U": 0.89}, "threshold_shift_V": 0.343, "largest_force_left_eV_per_angstrom": 0.084, "dopants": {"P": {"effective_coordination_number": 3.94, "oxygen_bond_angstrom": 1.537, "share_of_its_oxygens_on_Si": 0.19, "share_of_its_oxygens_on_Hf": 0.56}, "U": {"effective_coordination_number": 3.25, "oxygen_bond_angstrom": 1.906, "share_of_its_oxygens_on_Si": 0.2, "share_of_its_oxygens_on_Hf": 0.27}}, "Si_O_Si_bridges": 44, "oxygens_on_one_Si": 8, "O_O_bonds": 0}, "structure_from_the_learned_potentials": {"cell_angstrom": [10.5, 10.5, 30.0], "elements": "Si Si O O O O O Si O O Si O O O Si O O O Si O O Si Si O O O O Si O O O O Si O Si O Si O Si O O O O O Si O Si Si Si O O Si Si O O O O O O Si O O O O O Si O Si Si O Si O O O O Hf O Hf Hf Hf O O O O O O Hf Hf Hf O O O Hf Hf Hf O O O O O Hf O O O O Hf Hf O O Hf O Hf O O O Hf Hf O O O Hf Hf O O Hf O Hf Hf O Hf O Hf O O O O O O O O O O O O O O O P O U O O O O O P U O O O P O O O O O O P U O O U O O", "tags": "000111010100000011001001000110110001111011011111100000000101101100010110222122122112112112122112112122221111222212121212121111222122111111112222111111111111111111111111111111", "positions_angstrom": [[7.484, 8.54, 5.979], [7.099, 0.85, 5.968], [1.597, 6.34, 5.637], [5.738, 0.761, 11.976], [5.495, 9.566, 13.969], [8.478, 0.237, 11.6], [4.735, 9.194, 8.646], [2.48, 8.746, 11.555], [6.748, 2.186, 5.102], [8.966, 7.509, 10.322], [2.865, 2.581, 6.104], [6.34, 3.605, 7.212], [8.898, 7.745, 6.026], [1.711, 3.65, 5.668], [1.023, 4.974, 6.279], [5.766, 0.5, 6.868], [4.589, 6.596, 10.852], [8.069, 4.617, 11.678], [5.43, 6.338, 5.743], [4.28, 2.982, 5.464], [6.819, 2.567, 10.46], [6.027, 9.98, 8.118], [9.657, 0.68, 7.798], [9.993, 2.822, 11.292], [5.428, 6.012, 7.358], [2.886, 7.628, 7.594], [1.308, 4.886, 7.881], [4.112, 5.03, 11.11], [1.366, 6.237, 10.134], [9.919, 5.189, 6.087], [6.517, 0.224, 9.486], [0.117, 5.265, 12.283], [6.574, 5.019, 7.995], [10.076, 2.051, 8.592], [5.82, 3.424, 5.671], [1.707, 2.751, 9.926], [5.782, 1.333, 10.48], [0.804, 1.452, 13.643], [1.441, 5.979, 11.734], [6.456, 7.503, 5.313], [4.29, 1.731, 9.907], [10.023, 4.521, 9.486], [7.07, 8.876, 7.527], [1.696, 7.502, 12.246], [6.759, 4.106, 10.929], [6.539, 4.963, 9.576], [9.495, 4.059, 12.249], [5.168, 0.609, 13.494], [2.1, 0.603, 13.416], [3.097, 2.569, 7.704], [2.08, 8.963, 5.508], [1.762, 10.338, 6.338], [2.645, 7.499, 5.989], [8.332, 1.097, 6.988], [2.472, 10.2, 7.782], [7.482, 9.965, 5.168], [10.321, 6.966, 8.038], [2.433, 8.776, 9.947], [4.007, 6.961, 5.3], [0.453, 5.738, 8.939], [3.626, 1.136, 13.312], [2.395, 1.121, 5.584], [9.366, 10.06, 8.958], [3.784, 4.289, 9.701], [0.201, 0.15, 6.668], [9.241, 6.435, 6.916], [7.943, 5.784, 7.608], [0.087, 2.991, 9.794], [3.154, 8.936, 8.516], [1.842, 10.075, 12.173], [3.202, 2.815, 9.295], [5.884, 4.93, 5.015], [5.626, 4.224, 22.968], [5.628, 7.725, 22.962], [8.154, 0.731, 23.162], [8.261, 5.803, 19.858], [8.151, 7.729, 23.159], [4.37, 0.724, 24.546], [2.76, 0.826, 20.794], [9.619, 4.227, 24.558], [2.9, 7.721, 23.153], [1.74, 9.542, 21.311], [1.473, 5.982, 21.341], [0.379, 0.737, 22.964], [1.317, 5.922, 16.914], [1.132, 3.405, 15.152], [4.371, 4.222, 24.551], [8.254, 9.184, 18.549], [0.446, 7.807, 17.467], [5.66, 2.476, 24.925], [9.001, 8.006, 16.912], [0.375, 4.225, 22.974], [9.62, 7.728, 24.546], [3.992, 9.878, 18.214], [6.347, 1.183, 16.56], [3.22, 2.47, 24.98], [6.705, 7.715, 15.641], [4.419, 2.068, 20.867], [0.411, 9.479, 24.908], [4.89, 10.064, 16.427], [1.788, 9.475, 23.441], [0.377, 7.723, 22.964], [2.904, 0.728, 23.155], [3.221, 9.472, 24.966], [9.333, 4.207, 20.345], [6.192, 0.676, 20.507], [5.443, 3.88, 20.858], [9.058, 0.244, 14.504], [8.47, 5.983, 24.979], [9.623, 0.729, 24.549], [5.63, 0.735, 22.966], [1.784, 2.475, 23.454], [4.309, 6.388, 20.334], [5.659, 9.476, 24.913], [1.648, 2.464, 21.266], [7.036, 5.977, 23.451], [0.669, 4.196, 20.881], [8.151, 4.228, 23.171], [4.205, 7.858, 17.868], [3.221, 5.978, 24.977], [5.695, 7.821, 20.808], [7.038, 9.479, 23.45], [5.719, 3.099, 17.069], [5.302, 6.986, 13.245], [3.37, 6.227, 18.644], [1.451, 4.602, 18.96], [4.368, 7.722, 24.541], [1.783, 5.972, 23.453], [8.472, 9.478, 24.977], [0.665, 7.852, 20.764], [0.41, 5.979, 24.925], [7.036, 2.479, 23.456], [1.769, 7.397, 19.094], [6.853, 2.574, 21.224], [4.542, 9.58, 20.267], [9.889, 6.018, 18.343], [6.756, 5.862, 21.284], [10.187, 8.859, 19.074], [6.828, 9.428, 21.394], [2.331, 10.205, 14.83], [8.472, 2.477, 24.985], [5.659, 5.976, 24.918], [0.412, 2.474, 24.928], [2.9, 4.224, 23.168], [4.241, 4.048, 19.014], [5.528, 0.762, 18.527], [10.222, 3.8, 17.282], [1.333, 10.003, 15.967], [3.157, 7.636, 15.063], [8.577, 9.164, 10.819], [4.071, 8.729, 11.931], [0.352, 8.86, 15.57], [0.631, 0.738, 16.441], [6.451, 8.244, 11.308], [2.775, 5.084, 12.022], [5.203, 7.637, 11.88], [10.094, 2.499, 15.321], [7.654, 10.116, 16.782], [6.574, 4.517, 18.979], [7.88, 0.332, 19.496], [5.392, 4.264, 17.958], [2.634, 0.657, 18.921], [8.648, 8.326, 13.245], [9.367, 7.025, 20.816], [4.89, 5.49, 17.2], [5.385, 4.301, 11.798], [2.047, 9.285, 17.145], [0.45, 4.98, 17.812], [8.456, 9.076, 14.984], [9.192, 3.585, 13.74], [8.354, 2.111, 16.081], [4.878, 7.982, 15.337], [7.083, 7.674, 19.278], [5.902, 1.463, 14.656]]}, "structure_after_r2SCAN": {"cell_angstrom": [10.5, 10.5, 30.0], "elements": "Si Si O O O O O Si O O Si O O O Si O O O Si O O Si Si O O O O Si O O O O Si O Si O Si O Si O O O O O Si O Si Si Si O O Si Si O O O O O O Si O O O O O Si O Si Si O Si O O O O Hf O Hf Hf Hf O O O O O O Hf Hf Hf O O O Hf Hf Hf O O O O O Hf O O O O Hf Hf O O Hf O Hf O O O Hf Hf O O O Hf Hf O O Hf O Hf Hf O Hf O Hf O O O O O O O O O O O O O O O P O U O O O O O P U O O O P O O O O O O P U O O U O O", "tags": "000111010100000011001001000110110001111011011111100000000101101100010110222122122112112112122112112122221111222212121212121111222122111111112222111111111111111111111111111111", "positions_angstrom": [[7.484, 8.54, 5.979], [7.099, 0.85, 5.968], [1.597, 6.34, 5.637], [5.837, 0.825, 11.926], [5.249, 9.718, 13.872], [8.488, 0.268, 11.529], [4.735, 9.194, 8.646], [2.538, 8.798, 11.549], [6.748, 2.186, 5.102], [9.081, 7.533, 10.346], [2.865, 2.581, 6.104], [6.34, 3.605, 7.212], [8.898, 7.745, 6.026], [1.711, 3.65, 5.668], [1.023, 4.974, 6.279], [5.766, 0.5, 6.868], [4.651, 6.586, 10.808], [8.088, 4.653, 11.654], [5.43, 6.338, 5.743], [4.28, 2.982, 5.464], [6.871, 2.606, 10.388], [6.027, 9.98, 8.118], [9.657, 0.68, 7.798], [10.025, 2.846, 11.295], [5.428, 6.012, 7.358], [2.886, 7.628, 7.594], [1.308, 4.886, 7.881], [4.14, 5.036, 11.091], [1.387, 6.26, 10.124], [9.919, 5.189, 6.087], [6.544, 0.241, 9.456], [0.141, 5.312, 12.275], [6.574, 5.019, 7.995], [10.076, 2.051, 8.592], [5.82, 3.424, 5.671], [1.725, 2.735, 9.927], [5.836, 1.372, 10.424], [0.984, 1.578, 13.662], [1.473, 6.025, 11.723], [6.456, 7.503, 5.313], [4.327, 1.749, 9.89], [10.045, 4.526, 9.496], [7.07, 8.876, 7.527], [1.745, 7.554, 12.241], [6.782, 4.126, 10.907], [6.538, 4.997, 9.574], [9.518, 4.104, 12.211], [5.246, 0.789, 13.427], [2.303, 0.772, 13.39], [3.097, 2.569, 7.704], [2.08, 8.963, 5.508], [1.762, 10.338, 6.338], [2.645, 7.499, 5.989], [8.332, 1.097, 6.988], [2.472, 10.2, 7.782], [7.482, 9.965, 5.168], [10.321, 6.966, 8.038], [2.402, 8.828, 9.946], [4.007, 6.961, 5.3], [0.462, 5.749, 8.938], [3.755, 1.447, 13.202], [2.395, 1.121, 5.584], [9.4, 10.053, 8.944], [3.786, 4.295, 9.693], [0.201, 0.15, 6.668], [9.241, 6.435, 6.916], [7.943, 5.784, 7.608], [0.109, 2.992, 9.785], [3.154, 8.936, 8.516], [2.019, 10.15, 12.244], [3.218, 2.817, 9.287], [5.884, 4.93, 5.015], [6.027, 4.371, 22.87], [6.029, 7.872, 22.863], [8.554, 0.878, 23.064], [8.652, 5.962, 19.742], [8.552, 7.876, 23.061], [4.77, 0.871, 24.447], [3.173, 0.989, 20.71], [10.02, 4.374, 24.459], [3.3, 7.868, 23.054], [2.143, 9.68, 21.208], [1.86, 6.127, 21.24], [0.78, 0.884, 22.866], [1.695, 6.033, 16.799], [1.112, 3.815, 14.834], [4.772, 4.37, 24.453], [8.648, 9.342, 18.479], [0.871, 7.93, 17.368], [6.06, 2.624, 24.827], [9.377, 8.065, 16.784], [0.776, 4.372, 22.876], [10.02, 7.875, 24.448], [4.395, 10.03, 18.155], [6.707, 1.326, 16.455], [3.621, 2.617, 24.882], [6.99, 7.999, 15.323], [4.831, 2.234, 20.792], [0.812, 9.626, 24.81], [5.287, 10.15, 16.378], [2.189, 9.622, 23.343], [0.778, 7.87, 22.865], [3.304, 0.875, 23.057], [3.622, 9.62, 24.868], [9.719, 4.386, 20.265], [6.616, 0.833, 20.426], [5.848, 4.035, 20.774], [9.154, 0.414, 14.395], [8.871, 6.13, 24.881], [10.024, 0.876, 24.451], [6.031, 0.882, 22.868], [2.184, 2.622, 23.356], [4.701, 6.502, 20.317], [6.06, 9.623, 24.815], [2.053, 2.624, 21.173], [7.436, 6.124, 23.352], [1.054, 4.34, 20.79], [8.552, 4.375, 23.073], [4.576, 8.006, 17.911], [3.622, 6.124, 24.879], [6.084, 7.979, 20.707], [7.439, 9.626, 23.351], [6.02, 3.233, 16.975], [5.351, 7.057, 13.191], [3.769, 6.344, 18.625], [1.848, 4.752, 18.874], [4.769, 7.869, 24.442], [2.184, 6.119, 23.355], [8.873, 9.625, 24.879], [1.06, 8.003, 20.667], [0.811, 6.126, 24.827], [7.436, 2.626, 23.358], [2.141, 7.512, 18.998], [7.268, 2.734, 21.125], [4.94, 9.762, 20.21], [10.269, 6.124, 18.213], [7.175, 6.016, 21.184], [10.589, 8.986, 18.927], [7.227, 9.561, 21.302], [2.663, 10.498, 14.85], [8.872, 2.624, 24.886], [6.06, 6.123, 24.819], [0.812, 2.621, 24.83], [3.301, 4.371, 23.07], [4.62, 4.203, 18.943], [5.965, 0.902, 18.448], [10.672, 3.872, 17.215], [1.679, 10.261, 15.989], [3.376, 7.828, 15.162], [8.642, 9.177, 10.813], [4.146, 8.75, 11.793], [0.728, 9.101, 15.537], [0.908, 0.961, 16.436], [6.524, 8.243, 11.256], [2.811, 5.134, 12.015], [5.256, 7.655, 11.798], [10.288, 2.677, 15.219], [8.055, 10.222, 16.716], [6.961, 4.649, 18.865], [8.316, 0.462, 19.448], [5.757, 4.404, 17.87], [3.078, 0.861, 18.842], [9.022, 8.499, 13.202], [9.745, 7.216, 20.675], [5.261, 5.651, 17.138], [5.406, 4.294, 11.786], [2.405, 9.512, 17.134], [0.849, 5.095, 17.713], [8.93, 9.18, 14.983], [9.187, 3.61, 13.703], [8.576, 2.265, 16.112], [5.129, 8.13, 15.236], [7.46, 7.833, 19.169], [6.102, 1.536, 14.577]]}, "run_times": ["melt and quench of 2 cells with the learned potential PET-MAD, 64 runs (174 atoms): 2,369 to 5,615 s each on 4 vCPUs (AMD EPYC, Intel Xeon).", "r²SCAN relaxation, 128 runs (174 atoms): 483 to 8,116 s each on 16 vCPUs (AMD EPYC, Intel Xeon).", "HSE06 single point, 4 runs (174 atoms): 619 to 844 s each on 16 vCPUs (AMD EPYC)."]}